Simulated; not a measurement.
{"material": "PbHf₀.₂₅Ti₀.₇₅O₃/KTaO₃ on PbHf₀.₂₅Ti₀.₇₅O₃(001)", "family": "junctions of perovskite oxides", "design": {"substrate": "PbHf0.25Ti0.75O3", "face": "001", "first": "PbHf0.25Ti0.75O3", "second": "KTaO3"}, "junction": "PbHf₀.₂₅Ti₀.₇₅O₃/KTaO₃ on PbHf₀.₂₅Ti₀.₇₅O₃(001)", "structure": "perovskite", "substrate": "PbHf₀.₂₅Ti₀.₇₅O₃", "face": "(001)", "method": {"program": "dft", "version": "0.2.0 for most permittivities and relaxations of superlattices", "settings": "PAW at 520 eV. Each layer is relaxed in r²SCAN as a strained bulk crystal. Its band edges are those of a dielectric-dependent hybrid, which is PBE0 with its share of exact exchange set once to the inverse of the layer's electronic permittivity in r²SCAN. r²SCAN adds the shifts from a finer k-mesh and from spin–orbit coupling. The potentials at the atoms of an r²SCAN superlattice line up the two layers, whose middles are held while the interfaces relax, and the barriers are the mean of its two interfaces'."}, "check_against_measurements": {"summary": "The barrier for holes was compared with five measured junctions (Schafranek et al., 2011; Treske et al., 2015; Baniecki et al., 2017; Kim et al., 2019; Hoffmann et al., 2026), which are too few for a verdict. Two of the five are photoemission values that their authors think 0.3 and 0.4 eV too small, and two more junctions were left out since laboratories disagree. Its mean error was 0.58 eV in a value, more than the measured values' mean size of 0.34 eV, and 0.43 eV in a change between two junctions, which beats predicting no change (0.73 eV) only through one of the five. Two barriers calculated as 1.1 eV were measured as 0.16 and 0.30 eV, and one calculated as −0.54 eV as 0.15 eV. HSE06, which hadn't been chosen beforehand, did better on the same five, with 0.37 eV in a value and 0.16 eV in a change. The barrier for electrons did worse than predicting no change, with a mean error of 1.2 eV on six junctions, whose values were derived from valence offsets and gaps, or from tunnelling fits that their authors call underestimates (Kim et al., 2017 and 2019; Cho et al., 2021). Alloys and the gaps are unchecked.", "properties": {"barrier for holes": {"bar": "missed, with too few cases, an error in a change of 0.43 eV, against a bar of 0.35 and 0.73 for predicting no change, and an error in a value of 0.58 eV, against a bar of 0.17", "least_change_taken_as_resolved": "0.75 eV"}}, "failed": {"barrier for electrons": "an error in a change of 0.83 eV, against a bar of 0.13 and 0.27 for predicting no change"}}, "warnings": "An alloy is one small ordered cell, the interfaces are undoped, and the atoms don't vibrate. Whether a layer could be grown, or would relax its strain, separate or take another structure, is untested. Each bulk layer keeps a centre of inversion, so a ferroelectric is calculated unpolarised. The superlattice's free planes can polarise. In five junctions with a titanate, barring their moves in the plane changed the r²SCAN line-up by up to 0.05 eV. Relaxed in the DFT code's r²SCAN, eleven alloys' lattice constants lay from 0.1% below to 0.8% above the interpolated ones, so an alloy's strains can be out by that much. Two B cations in equal amounts are in rock-salt order, whose gap may be far from a random alloy's. The layers share an AO plane at one interface and a BO₂ plane at the other, and the barriers are the mean of the two. Those planes leave no charge even where the cations' valences differ, so any electron gas is left out.", "definitions": "The barrier for electrons is the second layer's conduction edge less the first's, and that for holes is the first's valence edge less the second's. Of the four methods, the last is the result, and the only one that the check against measurements speaks of. The substrate only sets the lattice in the plane. Strain is positive under tension, against a lattice that in an alloy is interpolated linearly between calculated ones.", "barriers_from_the_first_layer_into_the_second_eV": {"r²SCAN": {"electrons": 0.26, "holes": 0.552}, "HSE06": {"electrons": 0.093, "holes": 0.846}, "dielectric-dependent hybrid": {"electrons": 0.331, "holes": 1.067}, "that hybrid with spin–orbit coupling": {"electrons": 0.215, "holes": 1.06}}, "calculated_alignment": "straddling (type I)", "layers": [{"material": "PbHf₀.₂₅Ti₀.₇₅O₃", "is_an_ordered_model_of_an_alloy": true, "strains_along_the_cell_vectors_in_the_plane_percent": [0.0, 0.0], "principal_strains_in_the_plane_percent": [0.0, 0.0], "strain_along_the_growth_percent": 0.31, "mean_bonds_A": {"Hf–O": 2.07, "Ti–O": 1.979}, "mean_B_O_B_angles_degrees": {"in the plane": 168.1, "across the plane": 171.5}, "electronic_permittivity_r2scan": 7.09, "share_of_exact_exchange": 0.141, "orbitals_of_the_edges_r2scan": {"valence": {"O 2p": 0.747, "Pb 6s": 0.249}, "conduction": {"Ti 3d": 0.998}}, "gap_eV": {"r²SCAN": 1.822, "HSE06": 2.649, "dielectric-dependent hybrid": 2.532, "that hybrid with spin–orbit coupling": 2.509}, "structure_before_relaxing_A": {"symbols": ["O", "O", "O", "O", "O", "O", "O", "O", "O", "O", "O", "O", "Hf", "Ti", "Ti", "Ti", "Pb", "Pb", "Pb", "Pb"], "cell": [[5.627, 0.0, 0.0], [0.0, 5.627, 0.0], [0.0, 0.0, 7.957]], "positions": [[1.266075, 1.547425, -0.198944], [4.079575, 1.266075, 0.198944], [1.547425, 4.360925, -0.198944], [4.360925, 4.079575, 0.198944], [0.281322, 0.0, 1.98925], [2.532178, 2.8135, 1.98925], [1.266075, 1.547425, 4.177444], [4.079575, 1.266075, 3.779556], [1.547425, 4.360925, 4.177444], [4.360925, 4.079575, 3.779556], [-0.281322, 0.0, 5.96775], [3.094822, 2.8135, 5.96775], [0.0, 0.0, 0.0], [2.8135, 2.8135, 0.0], [0.0, 0.0, 3.9785], [2.8135, 2.8135, 3.9785], [2.8135, 0.0, 1.98925], [0.0, 2.8135, 1.98925], [2.8135, 0.0, 5.96775], [0.0, 2.8135, 5.96775]]}, "structure_after_relaxing_A": {"symbols": ["O", "O", "O", "O", "O", "O", "O", "O", "O", "O", "O", "O", "Hf", "Ti", "Ti", "Ti", "Pb", "Pb", "Pb", "Pb"], "cell": [[5.627, 0.0, 0.0], [0.0, 5.627, 0.0], [0.002842, -0.023835, 7.98154]], "positions": [[1.248949, 1.627693, 7.887752], [3.975105, 1.245783, 0.103112], [1.654737, 4.357382, 7.878428], [4.380893, 3.975472, 0.093788], [0.150415, -0.020597, 2.061173], [2.669803, 2.826405, 2.014811], [1.447405, 1.357606, 4.079547], [4.25915, 1.434729, 3.885592], [1.370692, 4.168436, 4.095947], [4.182437, 4.245559, 3.901992], [5.479427, -0.003238, 5.920367], [2.960039, 2.77676, 5.966728], [-0.0, -0.0, -0.0], [2.8135, 2.8135, -0.0], [0.001421, -0.011918, 3.99077], [2.814921, 2.801582, 3.99077], [2.809032, -0.021255, 2.055661], [0.018607, 2.807134, 2.055517], [2.82081, -0.00258, 5.925878], [-0.015765, 2.796031, 5.926023]]}}, {"material": "KTaO₃", "is_an_ordered_model_of_an_alloy": false, "strains_along_the_cell_vectors_in_the_plane_percent": [-0.28, -0.28], "principal_strains_in_the_plane_percent": [-0.28, -0.28], "strain_along_the_growth_percent": 0.11, "mean_bonds_A": {"Ta–O": 1.992}, "mean_B_O_B_angles_degrees": {"in the plane": 180.0, "across the plane": 180.0}, "electronic_permittivity_r2scan": 4.9, "share_of_exact_exchange": 0.204, "orbitals_of_the_edges_r2scan": {"valence": {"O 2p": 1.0}, "conduction": {"Ta 5d": 1.0}}, "gap_eV": {"r²SCAN": 2.634, "HSE06": 3.588, "dielectric-dependent hybrid": 3.931, "that hybrid with spin–orbit coupling": 3.784}, "structure_before_relaxing_A": {"symbols": ["O", "O", "O", "O", "O", "O", "O", "O", "O", "O", "O", "O", "Ta", "Ta", "Ta", "Ta", "K", "K", "K", "K"], "cell": [[5.627, 0.0, 0.0], [0.0, 5.627, 0.0], [0.0, 0.0, 7.993607]], "positions": [[1.266075, 1.547425, -0.19985], [4.079575, 1.266075, 0.19985], [1.547425, 4.360925, -0.19985], [4.360925, 4.079575, 0.19985], [0.281336, 0.0, 1.998402], [2.532164, 2.8135, 1.998402], [1.266075, 1.547425, 4.196654], [4.079575, 1.266075, 3.796953], [1.547425, 4.360925, 4.196654], [4.360925, 4.079575, 3.796953], [-0.281336, 0.0, 5.995205], [3.094836, 2.8135, 5.995205], [0.0, 0.0, 0.0], [2.8135, 2.8135, 0.0], [0.0, 0.0, 3.996803], [2.8135, 2.8135, 3.996803], [2.8135, 0.0, 1.998402], [0.0, 2.8135, 1.998402], [2.8135, 0.0, 5.995205], [0.0, 2.8135, 5.995205]]}, "structure_after_relaxing_A": {"symbols": ["O", "O", "O", "O", "O", "O", "O", "O", "O", "O", "O", "O", "Ta", "Ta", "Ta", "Ta", "K", "K", "K", "K"], "cell": [[5.627, 0.0, 0.0], [0.0, 5.627, 0.0], [0.0, 0.0, 7.988661]], "positions": [[1.406738, 1.406762, 7.988638], [4.220238, 1.406738, 2.3e-05], [1.406762, 4.220262, 7.988638], [4.220262, 4.220238, 2.3e-05], [4.9e-05, 3e-06, 1.997165], [2.813451, 2.813503, 1.997165], [1.406738, 1.406762, 3.994353], [4.220238, 1.406738, 3.994308], [1.406762, 4.220262, 3.994353], [4.220262, 4.220238, 3.994308], [5.626951, -3e-06, 5.991496], [2.813549, 2.813497, 5.991496], [0.0, 0.0, 0.0], [2.8135, 2.8135, 0.0], [-0.0, -0.0, 3.994331], [2.8135, 2.8135, 3.994331], [2.813496, 3e-06, 1.997165], [4e-06, 2.813503, 1.997165], [2.813504, -3e-06, 5.991496], [-4e-06, 2.813497, 5.991496]]}}], "superlattice": {"thicknesses_A": {"KTaO₃": 22.0, "PbHf₀.₂₅Ti₀.₇₅O₃": 25.9}, "atoms_held": [1, 3, 6, 8, 11, 14, 17, 20, 23, 26, 29, 31, 34, 36, 39, 42, 45, 48, 51, 53, 56, 59, 63, 66, 70, 73, 76, 79, 82, 85, 89, 92, 95, 98, 102, 105, 108, 111, 115, 118], "structure_before_relaxing_A": {"symbols": ["O", "O", "O", "O", "O", "O", "O", "O", "O", "O", "O", "O", "O", "O", "O", "O", "O", "O", "O", "O", "O", "O", "O", "O", "O", "O", "O", "O", "O", "O", "O", "O", "O", "Ta", "Ta", "Ta", "Ta", "Ta", "Ta", "Ta", "Ta", "Ta", "Ta", "Ta", "K", "K", "K", "K", "K", "K", "K", "K", "K", "K", "K", "O", "O", "O", "O", "O", "O", "O", "O", "O", "O", "O", "O", "O", "O", "O", "O", "O", "O", "O", "O", "O", "O", "O", "O", "O", "O", "O", "O", "O", "O", "O", "O", "O", "O", "O", "O", "O", "O", "O", "Hf", "Hf", "Hf", "Ti", "Ti", "Ti", "Ti", "Ti", "Ti", "Ti", "Ti", "Ti", "Ti", "Pb", "Pb", "Pb", "Pb", "Pb", "Pb", "Pb", "Pb", "Pb", "Pb", "Pb", "Pb", "Pb"], "cell": [[5.627, 0.0, 0.0], [0.0, 5.627, 0.0], [0.009236, -0.077464, 47.908823]], "positions": [[1.415974, 1.329298, 47.9088], [1.406738, 1.406762, 7.988638], [1.406738, 1.406762, 15.977299], [4.220238, 1.406738, 7.988684], [4.220238, 1.406738, 15.977345], [1.415998, 4.142798, 47.9088], [1.406762, 4.220262, 7.988638], [1.406762, 4.220262, 15.977299], [4.220262, 4.220238, 7.988684], [4.220262, 4.220238, 15.977345], [5.627049, 3e-06, 1.997165], [5.627049, 3e-06, 9.985826], [5.627049, 3e-06, 17.974487], [2.813451, 2.813503, 1.997165], [2.813451, 2.813503, 9.985826], [2.813451, 2.813503, 17.974487], [1.406738, 1.406762, 3.994353], [1.406738, 1.406762, 11.983014], [1.406738, 1.406762, 19.971675], [4.220238, 1.406738, 3.994308], [4.220238, 1.406738, 11.982969], [4.220238, 1.406738, 19.97163], [1.406762, 4.220262, 3.994353], [1.406762, 4.220262, 11.983014], [1.406762, 4.220262, 19.971675], [4.220262, 4.220238, 3.994308], [4.220262, 4.220238, 11.982969], [4.220262, 4.220238, 19.97163], [5.626951, -3e-06, 5.991496], [5.626951, -3e-06, 13.980157], [2.813549, 2.813497, 5.991496], [2.813549, 2.813497, 13.980157], [2.813549, 2.813497, 21.968818], [-0.0, -0.0, -0.0], [5.627, -0.0, 7.988661], [5.627, -0.0, 15.977322], [2.8135, 2.8135, 7.988661], [2.8135, 2.8135, 15.977322], [5.627, -0.0, 3.994331], [5.627, -0.0, 11.982992], [5.627, -0.0, 19.971653], [2.8135, 2.8135, 3.994331], [2.8135, 2.8135, 11.982992], [2.8135, 2.8135, 19.971653], [2.813496, 3e-06, 1.997165], [2.813496, 3e-06, 9.985826], [2.813496, 3e-06, 17.974487], [5.627004, 2.813503, 1.997165], [5.627004, 2.813503, 9.985826], [5.627004, 2.813503, 17.974487], [2.813504, -3e-06, 5.991496], [2.813504, -3e-06, 13.980157], [5.626996, 2.813497, 5.991496], [5.626996, 2.813497, 13.980157], [5.626996, 2.813497, 21.968818], [1.246818, 1.645569, 23.870415], [1.24966, 1.621734, 31.851955], [1.252502, 1.597899, 39.833495], [3.975816, 1.239824, 24.067315], [3.978658, 1.215989, 32.048855], [3.9815, 1.192154, 40.030395], [3.975105, 1.245783, 0.103112], [1.652605, 4.375258, 23.861091], [1.655447, 4.351423, 31.842631], [1.658289, 4.327588, 39.824171], [4.381604, 3.969513, 24.057991], [4.384446, 3.945678, 32.039531], [4.387288, 3.921843, 40.021071], [4.380893, 3.975472, 0.093788], [0.151125, -0.026556, 26.025376], [0.153967, -0.050391, 34.006916], [0.156809, 5.552774, 41.988456], [2.670513, 2.820446, 25.979014], [2.673355, 2.796611, 33.960554], [2.676197, 2.772776, 41.942094], [1.448116, 1.351647, 28.04375], [1.450958, 1.327812, 36.02529], [1.453799, 1.303977, 44.00683], [4.25986, 1.42877, 27.849795], [4.262702, 1.404935, 35.831335], [4.265544, 1.3811, 43.812875], [1.371402, 4.162477, 28.06015], [1.374244, 4.138642, 36.04169], [1.377086, 4.114807, 44.02323], [4.183148, 4.2396, 27.866195], [4.18599, 4.215765, 35.847735], [4.188832, 4.19193, 43.829275], [5.477296, 0.014638, 21.90303], [5.480138, -0.009197, 29.88457], [5.48298, -0.033032, 37.86611], [5.485822, -0.056867, 45.84765], [2.96075, 2.770801, 29.930931], [2.963592, 2.746966, 37.912471], [2.966434, 2.723131, 45.894011], [5.62771, -0.005959, 23.964203], [5.630552, -0.029794, 31.945743], [5.633394, -0.053629, 39.927283], [2.81421, 2.807541, 23.964203], [2.817052, 2.783706, 31.945743], [2.819894, 2.759871, 39.927283], [2.8135, 2.8135, 0.0], [5.629132, -0.017877, 27.954973], [5.631974, -0.041712, 35.936513], [5.634816, -0.065547, 43.918053], [2.815632, 2.795623, 27.954973], [2.818473, 2.771788, 35.936513], [2.821315, 2.747953, 43.918053], [2.809742, -0.027214, 26.019864], [2.812585, -0.051049, 34.001404], [2.815426, 5.552116, 41.982944], [0.019317, 2.801175, 26.01972], [0.022159, 2.77734, 34.00126], [0.025001, 2.753505, 41.9828], [2.818678, 0.015296, 21.908541], [2.82152, -0.008539, 29.890081], [2.824362, -0.032374, 37.871621], [2.827204, -0.056209, 45.853161], [5.611946, 2.790072, 29.890226], [5.614788, 2.766237, 37.871766], [5.61763, 2.742402, 45.853306]]}, "structure_after_relaxing_A": {"symbols": ["O", "O", "O", "O", "O", "O", "O", "O", "O", "O", "O", "O", "O", "O", "O", "O", "O", "O", "O", "O", "O", "O", "O", "O", "O", "O", "O", "O", "O", "O", "O", "O", "O", "Ta", "Ta", "Ta", "Ta", "Ta", "Ta", "Ta", "Ta", "Ta", "Ta", "Ta", "K", "K", "K", "K", "K", "K", "K", "K", "K", "K", "K", "O", "O", "O", "O", "O", "O", "O", "O", "O", "O", "O", "O", "O", "O", "O", "O", "O", "O", "O", "O", "O", "O", "O", "O", "O", "O", "O", "O", "O", "O", "O", "O", "O", "O", "O", "O", "O", "O", "O", "Hf", "Hf", "Hf", "Ti", "Ti", "Ti", "Ti", "Ti", "Ti", "Ti", "Ti", "Ti", "Ti", "Pb", "Pb", "Pb", "Pb", "Pb", "Pb", "Pb", "Pb", "Pb", "Pb", "Pb", "Pb", "Pb"], "cell": [[5.627, 0.0, 0.0], [0.0, 5.627, 0.0], [0.009236, -0.077464, 47.908823]], "positions": [[1.431082, 1.282555, 47.849977], [1.406738, 1.406762, 7.988638], [1.407922, 1.400611, 15.966903], [4.220238, 1.406738, 7.988684], [4.219717, 1.400189, 15.969058], [1.421154, 4.095548, 47.872787], [1.406762, 4.220262, 7.988638], [1.405151, 4.214787, 15.967274], [4.220262, 4.220238, 7.988684], [4.22283, 4.214743, 15.969279], [5.629085, -0.011779, 1.993901], [5.627049, 3e-06, 9.985826], [5.631396, -0.002902, 17.951782], [2.803575, 2.820842, 1.988217], [2.813451, 2.813503, 9.985826], [2.81084, 2.810052, 17.96152], [1.399037, 1.407566, 3.987178], [1.406738, 1.406762, 11.983014], [1.405788, 1.407751, 19.958559], [4.218071, 1.407301, 3.984196], [4.220238, 1.406738, 11.982969], [4.227607, 1.410364, 19.945281], [1.399279, 4.225049, 3.994438], [1.406762, 4.220262, 11.983014], [1.420878, 4.231702, 19.953705], [4.216514, 4.22604, 3.989358], [4.220262, 4.220238, 11.982969], [4.210494, 4.23128, 19.944596], [5.623559, 0.002243, 5.990131], [5.626951, -3e-06, 13.980157], [2.811895, 2.813322, 5.988852], [2.813549, 2.813497, 13.980157], [2.828993, 2.895604, 21.936096], [-0.021005, 0.084169, 0.044301], [5.627, 0.0, 7.988661], [5.630065, 0.009134, 15.960732], [2.8135, 2.8135, 7.988661], [2.815935, 2.822073, 15.978957], [5.6242, 0.011712, 4.013464], [5.627, 0.0, 11.982992], [5.630612, -0.065221, 19.932832], [2.809679, 2.827414, 3.966794], [2.8135, 2.8135, 11.982992], [2.818979, 2.725906, 19.975626], [2.806593, 0.030042, 1.978462], [2.813496, 3e-06, 9.985826], [2.816631, -0.019046, 17.950694], [5.616782, 2.834202, 1.977702], [5.627004, 2.813503, 9.985826], [5.629602, 2.803696, 17.952946], [2.812261, 0.00422, 5.988722], [2.813504, -3e-06, 13.980157], [5.624853, 2.817044, 5.988676], [5.626996, 2.813497, 13.980157], [5.626324, 2.772258, 22.00447], [1.403262, 1.516843, 23.988519], [1.24966, 1.621734, 31.851955], [1.316142, 1.523702, 39.865124], [4.168705, 1.458799, 24.0271], [3.978658, 1.215989, 32.048855], [3.995285, 1.171602, 39.982533], [4.212315, 1.365073, -0.025786], [1.529595, 4.279758, 23.949914], [1.655447, 4.351423, 31.842631], [1.628615, 4.264172, 39.827369], [4.149411, 4.226065, 24.001952], [4.384446, 3.945678, 32.039531], [4.403037, 3.893259, 39.978594], [4.233447, 4.164399, -0.041203], [0.075967, 0.114812, 26.04252], [0.153967, -0.050391, 34.006916], [0.047732, 5.440993, 42.011532], [2.743015, 2.909729, 25.997219], [2.673355, 2.796611, 33.960554], [2.824965, 2.657127, 41.961554], [1.398077, 1.499335, 28.01315], [1.450958, 1.327812, 36.02529], [1.42656, 1.260528, 43.970924], [4.24721, 1.483538, 27.904334], [4.262702, 1.404935, 35.831335], [4.218156, 1.227585, 43.916131], [1.428494, 4.296727, 28.019334], [1.374244, 4.138642, 36.04169], [1.411319, 4.086986, 43.978959], [4.214812, 4.284437, 27.90898], [4.18599, 4.215765, 35.847735], [4.26716, 4.034063, 43.932823], [5.616025, -0.007533, 21.899135], [5.542046, 0.098145, 29.884108], [5.48298, -0.033032, 37.86611], [5.624698, -0.179732, 45.920013], [2.917064, 2.879063, 29.93726], [2.963592, 2.746966, 37.912471], [2.882992, 2.633492, 45.910709], [5.630371, -0.037098, 23.96416], [5.630552, -0.029794, 31.945743], [5.626817, -0.030282, 39.936398], [2.815445, 2.716257, 24.017802], [2.817052, 2.783706, 31.945743], [2.809716, 2.797212, 39.90635], [2.780209, 2.941431, 0.052599], [5.623, -0.148975, 27.956517], [5.631974, -0.041712, 35.936513], [5.627751, 0.054894, 43.948558], [2.840775, 2.656965, 27.975443], [2.818473, 2.771788, 35.936513], [2.765093, 2.896269, 43.95253], [2.809522, -0.289526, 25.991311], [2.812585, -0.051049, 34.001404], [2.803415, 5.841293, 41.985255], [0.058011, 2.576553, 26.032661], [0.022159, 2.77734, 34.00126], [-0.133094, 2.938402, 42.008302], [2.817445, -0.257511, 22.127389], [2.810796, -0.225897, 29.893566], [2.824362, -0.032374, 37.871621], [2.77241, 0.21149, 45.910917], [5.652441, 2.628519, 29.896457], [5.614788, 2.766237, 37.871766], [5.500344, 2.953705, 45.902578]]}}, "run_times": ["r²SCAN relaxation of a strained layer in the DFT code, 4 runs (20 atoms): 32 to 153 s each on 16 vCPUs (AMD EPYC, Intel Xeon).", "r²SCAN bands and permittivity of a strained layer in the DFT code, 2 runs (20 atoms): 110 to 207 s each on 16 vCPUs (Intel Xeon).", "r²SCAN, HSE06, dielectric-dependent hybrid and spin–orbit levels of a strained layer in the DFT code, 2 runs (20 atoms): 58 to 261 s each on 16 vCPUs (AMD EPYC, Intel Xeon).", "r²SCAN relaxation of the superlattice (120 atoms): 571 s on 16 vCPUs (Intel Xeon)."]}